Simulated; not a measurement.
{"subject": "Diffusion of one Au adatom at a B step (with a triangular microfacet) of Ni(111)", "series": ["Adatoms at a B step (with a triangular microfacet) of Ni(111), in which the adatom changes", "Au adatoms at a B step (with a triangular microfacet) of metals' close-packed faces, in which the substrate's metal changes"], "substrate": "The cell has Ni₉₆ and one adatom, in 10.05 × 11.79 Å at 90°, and is 24.6 Å high. It was cut from the fcc crystal (a = 3.554 Å in RPBE), with close-packed rows along x, and its lowest 48 atoms are held. The slab is the vicinal (3 3 2) face, whose straight steps have no kinks and lie only five or six rows apart. In RPBE the slab's moments of over 0.3 μB are all parallel. The clean slab was relaxed in each semilocal method, also from one random shake, which found nothing lower by over 0.02 eV. No other reconstruction was tried, whatever the real face does.", "method": {"RPBE": "Plane-wave PAW in the DFT code, with a cutoff of 420 eV (the middle of a smooth one), 3 × 3 k-points centred on Γ, Gaussian smearing of 0.15 eV extrapolated to zero, and a dipole correction. Spin is collinear, with a free moment. Each site and saddle is converged to 0.03 eV/Å on DFT's own forces, and each saddle's DFT curvature along its path is negative or nearly zero, unless a doubt says otherwise. Forces had an SCF tolerance of 1e-6 eV an atom, which is looser than the default. Each energy had the default, and the program's search for lower electronic states. In a magnetic slab that search keeps the order of the slab's moments.", "r²SCAN+rVV10": "Converged in the same way at its own lattice constant (-2.5%), with a cutoff of 510 eV. RPBE's points didn't give its barriers, so it had a search of its own, from those paths.", "search": "The learned potential PET-OMat-S v1.0.0, corrected to this case's 34 RPBE points, proposed the structures. From 17 unlike places it found 8 sites and traced 9 paths between sites, and 3 exchanges with one surface atom, of which DFT followed the lowest if it came within about 0.6 eV of the hops. Every energy here is DFT's, but which sites a saddle joins, and the stability of each point in other directions, rest on that corrected potential.", "left_out": "The energies have no zero-point or thermal part, and no spin–orbit coupling. The cell is neutral, and the surface has no defects but those named."}, "known_errors": ["Against 5 measured barriers along steps, r²SCAN+rVV10's median error is 35% (0.27 eV), and against 10 measured Ehrlich–Schwoebel barriers it is 0.15 eV (120% of their mean size), with 0.68 eV the worst. PBEsol's are 39% and 136%, and RPBE's 30% and 98%. Always guessing the median measured value would err by 18% and 0.05 eV (44%), so both miss our marks. It was noticed afterwards that one measured descent probably counts from a trap at the step's brink. Counted so, r²SCAN+rVV10's median error falls to 0.10 eV (85%), which still misses. Real steps have kinks, at which descent can be easier. On flat faces, mostly of metals, r²SCAN+rVV10's barriers have a median error of 26% against 87 measurements, which misses our mark of 20%.", "Against 26 measured adsorption energies of metal atoms, nearly all on metals, r²SCAN+rVV10's median error is 26% (0.53 eV; always guessing the measured median gives 15%), and it binds too strongly in 21. That misses our mark of 10%.", "A harder search from other starts, begun on another potential, was made for 7 random cases of this sort (1 slower one had not ended, and may do worse). It changed none of 27 barriers by over 0.03 eV, and 1 more had a value in only one of the searches. Rearranged structures are only met by chance, and it met one over 0.1 eV below the usual search's lowest in none of those cases.", "In 4 random cases at steps, one more layer with a finer k-mesh and more vacuum changed barriers by a mean of 0.02 eV (4% of their mean size) and at most 0.05 eV, and adsorption energies by a mean of 0.01 eV (1% or less of their mean size) and at most 0.01 eV. It changed one case's Ehrlich–Schwoebel barriers by more, from +0.09 to -0.06 eV by a hop, and from -0.07 to -0.16 by exchange. Wider terraces weren't tried. "], "meanings": "An adsorption energy is from the clean slab and the free atom, and is negative where the atom binds. The terrace's hop runs along the step, between the first and second rows behind the edge's own. A barrier for descending counts from the lowest site at the brink, or from the terrace's if the brink has none. An Ehrlich–Schwoebel barrier is the descent's saddle less that of the terrace's hop. In an exchange the adatom takes the place of an atom of the edge, and pushes it out to the step's foot. Exchange on the terrace and along the foot isn't covered, though on some (100) faces it is the terrace's easier move.", "energies_eV": {"barrier for hopping on the terrace": {"RPBE": 0.079, "r²SCAN+rVV10": 0.068}, "barrier for hopping along the step's foot": {"RPBE": 0.376, "r²SCAN+rVV10": 0.495}, "barrier for descending by a hop": {"RPBE": 0.364, "r²SCAN+rVV10": 0.517}, "Ehrlich–Schwoebel barrier, by a hop": {"RPBE": 0.209, "r²SCAN+rVV10": 0.351}, "barrier for descending by exchange": {"RPBE": 0.436, "r²SCAN+rVV10": 0.478}, "Ehrlich–Schwoebel barrier, by exchange": {"RPBE": 0.282, "r²SCAN+rVV10": 0.312}, "energy at the step's foot, from the terrace": {"RPBE": -0.434, "r²SCAN+rVV10": -0.662}, "adsorption energy at the step's foot": {"RPBE": -2.921, "r²SCAN+rVV10": -4.146}}, "rates_per_second": {"about": "At 25, 100, 250 and 400 °C, for crossing one copy of that saddle from the site that its barrier counts from, by transition-state theory with no tunnelling or recrossing. Every method takes RPBE's prefactors, which treat the adatom alone, on a held slab, as a quantum harmonic oscillator. The prefactors haven't been checked against measurements, and an error of 0.1 eV in a barrier changes a rate 49-fold at 25 °C and 5.6-fold at 400 °C.", "hopping on the terrace": {"prefactor": "9.5e11, 9.5e11, 9.5e11, 9.5e11 (from vibrations of 1.2, 1.3 and 3.2 THz at the site, and 1.7 and 3.3 THz across the saddle)", "RPBE": "4.4e10, 8.2e10, 1.7e11, 2.4e11", "r²SCAN+rVV10": "6.8e10, 1.2e11, 2.1e11, 3.0e11"}, "hopping along the step's foot": {"prefactor": "1.3e12, 1.3e12, 1.3e12, 1.3e12 (from vibrations of 1.5, 2.3 and 2.8 THz at the site, and 2.7 and 2.8 THz across the saddle)", "RPBE": "5.7e5, 1.1e7, 3.1e8, 2.0e9", "r²SCAN+rVV10": "5.5e3, 2.6e5, 2.2e7, 2.5e8"}, "descending by a hop": {"prefactor": "1.1e12, 1.1e12, 1.1e12, 1.1e12 (from vibrations of 1.3, 1.4 and 3.2 THz at the site, and 1.6 and 3.2 THz across the saddle)", "RPBE": "7.8e5, 1.3e7, 3.5e8, 2.1e9", "r²SCAN+rVV10": "2.0e3, 1.2e5, 1.2e7, 1.5e8"}, "descending by exchange": {"prefactor": "9.5e11, 9.5e11, 9.5e11, 9.5e11 (assumed to be that for hopping on the terrace, so these rates may be tenfold off or more)", "RPBE": "4.1e4, 1.2e6, 6.0e7, 5.2e8", "r²SCAN+rVV10": "7.9e3, 3.3e5, 2.4e7, 2.5e8"}}, "sites_and_saddles_in_RPBE": {"terrace site": {"nearest_neighbours_A": "2 Ni at 2.57, 1 Ni at 2.58", "distance_beyond_the_edge's_row_A": -2.78, "height_over_the_edge's_row_A": 2.18, "most_displaced_atom_of_the_slab": "Ni, by 0.04 Å", "adatom's_Bader_charge_e": -0.28, "adatom's_Hirshfeld_moment_muB_along_the_top_layer's": 0.08, "change_in_the_work_function_eV": -0.11, "atoms_around_the_adatom_A": "Au 0.00 0.00 0.00; Ni -1.29 1.04 -1.96; Ni 1.29 1.04 -1.96; Ni 0.00 -1.13 -2.32; Ni 0.00 3.13 -1.65; Ni -2.52 -1.10 -2.33; Ni 2.52 -1.10 -2.33"}, "saddle on the terrace": {"energy_over_the_terrace_site_eV": 0.079, "nearest_neighbours_A": "2 Ni at 2.51, 1 Ni at 2.95, 1 Ni at 3.01", "distance_beyond_the_edge's_row_A": -3.2, "height_over_the_edge's_row_A": 2.18, "most_displaced_atom_of_the_slab": "Ni, by 0.07 Å", "adatom's_Bader_charge_e": -0.28, "adatom's_Hirshfeld_moment_muB_along_the_top_layer's": 0.07, "change_in_the_work_function_eV": -0.1, "adatom's_rough_share_of_the_motion_along_the_path": 0.97, "atoms_around_the_adatom_A": "Au 0.00 0.00 0.00; Ni 0.62 1.49 -1.93; Ni -0.69 -0.73 -2.30; Ni 1.83 -0.68 -2.21; Ni -1.91 1.42 -1.85; Ni 0.59 -2.84 -2.64; Ni 3.12 1.44 -1.90; Ni -0.67 3.56 -1.60; Ni -3.20 -0.69 -2.28"}, "site at the brink": {"energy_over_the_terrace_site_eV": -0.075, "nearest_neighbours_A": "1 Ni at 2.56, 2 Ni at 2.57", "distance_beyond_the_edge's_row_A": -0.66, "height_over_the_edge's_row_A": 2.14, "most_displaced_atom_of_the_slab": "Ni, by 0.05 Å", "adatom's_Bader_charge_e": -0.31, "adatom's_Hirshfeld_moment_muB_along_the_top_layer's": 0.08, "change_in_the_work_function_eV": -0.04, "atoms_around_the_adatom_A": "Au 0.00 0.00 0.00; Ni 0.00 -1.11 -2.31; Ni -1.28 1.06 -1.97; Ni 1.28 1.06 -1.97; Ni -2.52 -1.08 -2.30; Ni 2.52 -1.08 -2.30"}, "saddle of the descent by a hop": {"energy_over_the_terrace_site_eV": 0.288, "nearest_neighbours_A": "2 Ni at 2.51", "distance_beyond_the_edge's_row_A": 1.36, "height_over_the_edge's_row_A": 1.75, "most_displaced_atom_of_the_slab": "Ni, by 0.05 Å", "adatom's_Bader_charge_e": -0.31, "adatom's_Hirshfeld_moment_muB_along_the_top_layer's": 0.07, "change_in_the_work_function_eV": 0.12, "adatom's_rough_share_of_the_motion_along_the_path": 1.0, "atoms_around_the_adatom_A": "Au 0.00 0.00 0.00; Ni 1.27 -1.01 -1.91; Ni -1.27 -1.01 -1.91; Ni 0.00 0.15 -3.70; Ni 0.00 -3.12 -2.27; Ni 1.25 2.28 -3.36; Ni -1.26 2.28 -3.36"}, "saddle of the descent by exchange": {"energy_over_the_terrace_site_eV": 0.361, "nearest_neighbours_A": "1 Ni at 2.51, 1 Ni at 2.58, 1 Ni at 2.60, 1 Ni at 2.73, 1 Ni at 2.78", "distance_beyond_the_edge's_row_A": -0.28, "height_over_the_edge's_row_A": 1.28, "most_displaced_atom_of_the_slab": "Ni, by 1.80 Å, with its neighbours 1 Ni at 2.29, 1 Ni at 2.34, 1 Au at 2.51, 1 Ni at 2.56, 1 Ni at 2.57 Å", "adatom's_Bader_charge_e": -0.41, "adatom's_Hirshfeld_moment_muB_along_the_top_layer's": 0.02, "change_in_the_work_function_eV": 0.05, "adatom's_rough_share_of_the_motion_along_the_path": 0.25, "atoms_around_the_adatom_A": "Au 0.00 0.00 0.00; Ni 0.50 2.23 -1.03; Ni -1.24 -1.67 -1.53; Ni 1.32 -1.65 -1.51; Ni -2.43 0.49 -1.15; Ni 2.46 0.56 -1.19; Ni 0.05 -0.49 -3.34; Ni -1.17 1.69 -2.90; Ni 1.34 1.66 -3.09; Ni -2.45 -0.48 -3.36; Ni 0.05 -3.74 -1.89"}, "site at the step's foot": {"energy_over_the_terrace_site_eV": -0.434, "nearest_neighbours_A": "2 Ni at 2.63, 1 Ni at 2.64, 2 Ni at 2.65", "distance_beyond_the_edge's_row_A": 2.32, "height_over_the_edge's_row_A": 0.23, "most_displaced_atom_of_the_slab": "Ni, by 0.05 Å", "adatom's_Bader_charge_e": -0.33, "adatom's_Hirshfeld_moment_muB_along_the_top_layer's": 0.01, "change_in_the_work_function_eV": 0.02, "atoms_around_the_adatom_A": "Au 0.00 0.00 0.00; Ni -1.28 1.08 -2.03; Ni 1.28 1.08 -2.03; Ni -1.27 -2.24 -0.59; Ni 1.27 -2.24 -0.59; Ni 0.00 -1.08 -2.42; Ni 0.00 3.19 -1.66; Ni -2.52 -1.06 -2.39; Ni 2.53 -1.06 -2.39"}, "saddle along the step's foot": {"energy_over_the_terrace_site_eV": -0.058, "nearest_neighbours_A": "1 Ni at 2.48, 1 Ni at 2.49, 2 Ni at 2.94", "distance_beyond_the_edge's_row_A": 2.36, "height_over_the_edge's_row_A": 0.32, "most_displaced_atom_of_the_slab": "Ni, by 0.13 Å", "adatom's_Bader_charge_e": -0.28, "adatom's_Hirshfeld_moment_muB_along_the_top_layer's": 0.01, "change_in_the_work_function_eV": 0.02, "adatom's_rough_share_of_the_motion_along_the_path": 0.96, "atoms_around_the_adatom_A": "Au 0.00 0.00 0.00; Ni 0.00 1.11 -2.22; Ni 0.00 -2.39 -0.68; Ni -1.25 -1.08 -2.44; Ni 1.25 -1.08 -2.44; Ni -2.51 1.05 -2.11; Ni 2.51 1.05 -2.11; Ni -2.50 -2.27 -0.69; Ni 2.50 -2.27 -0.69; Ni -1.27 3.18 -1.77; Ni 1.27 3.18 -1.77"}}, "clean_surface": {"work_function_eV": {"RPBE": 4.65, "r²SCAN+rVV10": 4.72}, "largest_Hirshfeld_moment_of_an_atom_muB": {"RPBE": 0.78, "r²SCAN+rVV10": 0.9}}, "free_atom": {"moment_muB": {"RPBE": 1.0, "r²SCAN+rVV10": 1.0}}, "run_times": ["r²SCAN+rVV10 relaxation of a bulk metal in the DFT code (1 atoms): 9 s on 8 vCPUs (AMD EPYC).", "r²SCAN+rVV10 relaxation of a clean slab (96 atoms): 1,199 s on 16 vCPUs (AMD EPYC).", "RPBE relaxation of a bulk metal in the DFT code (1 atoms): 8 s on 8 vCPUs (AMD EPYC).", "RPBE relaxation of a clean slab, 2 runs (96 atoms): 97 to 498 s each on 16 vCPUs (AMD EPYC).", "search for sites and paths on the learned potential PET-OMat-S v1.0.0 (97 atoms): 195 s on 8 vCPUs (AMD EPYC).", "RPBE single points that steer the search in the DFT code, 9 runs (97 atoms): 16 to 26 s each on one H100.", "search for sites and paths on the learned potential PET-OMat-S v1.0.0, corrected to the DFT points so far, 9 runs (97 atoms): 142 to 403 s each on 8 vCPUs (AMD EPYC, Intel Xeon).", "RPBE points that settle a minimum, and its search for lower states, in the DFT code, 3 runs (97 atoms): 30 to 42 s each on one H100.", "RPBE points that settle a saddle, and its search for lower states, in the DFT code, 5 runs (97 atoms): 34 to 55 s each on one H100.", "RPBE single point of a clean slab, with the search for lower states, in the DFT code (96 atoms): 333 s on 16 vCPUs (AMD EPYC).", "RPBE states of a free atom in the DFT code (1 atoms): 9 s on 8 vCPUs (AMD EPYC).", "RPBE single points for the adatom's vibrations in the DFT code, 6 runs (97 atoms): 32 to 65 s each on one H100.", "r²SCAN+rVV10 single point of a clean slab, with the search for lower states, in the DFT code (96 atoms): 935 s on 16 vCPUs (AMD EPYC).", "r²SCAN+rVV10 states of a free atom in the DFT code (1 atoms): 33 s on 8 vCPUs (AMD EPYC).", "r²SCAN+rVV10 points that settle a minimum, and its search for lower states, in the DFT code, 4 runs (97 atoms): 66 to 89 s each on one H100.", "r²SCAN+rVV10 points that settle a saddle, and its search for lower states, in the DFT code, 5 runs (97 atoms): 62 to 119 s each on one H100.", "r²SCAN+rVV10 single points that steer the search in the DFT code, 4 runs (97 atoms): 20 to 38 s each on one H100."]}